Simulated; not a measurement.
{"formula": "KNiF3", "space_group": "Pm-3m", "property": "the elastic constants, and the bulk, shear and Young's moduli", "method": {"name": "small strains, starting from the crystal as relaxed in PBE", "program": "our DFT code", "run_in": "PBE", "as_run": ["Our DFT code strained the relaxed crystal, in PBE."], "in_general": "The cell is strained slightly along each independent direction, its atoms are relaxed, and the elastic constants are read from the stresses, in the ground state's own method and magnetic order. The moduli are Hill's means for a dense polycrystal at 0 K. They say how a perfect crystal gives at first, and nothing of when it yields or breaks. Our DFT code, VASP or ABINIT gives the forces and stresses, and our own scripts fit the constants to them. Outside our DFT code they also relax the atoms, and they correct VASP's stress for its cutoff."}, "notes": ["Our DFT code strained the relaxed crystal, in PBE."], "structure": {"cell": {"a": 4.06}, "sites": [["K", "1a", 0, 0, 0], ["Ni", "1b", 0.5, 0.5, 0.5], ["F", "3c", 0, 0.5, 0.5]], "relaxed_in": "PBE", "starting_structure": "a measured one from the Crystallography Open Database"}, "values": {"bulk_modulus_in_GPa": 75, "shear_modulus_in_GPa": 39, "Young's_modulus_in_GPa": 99}, "notes_on_the_results": {"notes": ["Elastic constants in GPa (atoms relaxed under strains of about 1%): C₁₁ = 138, C₁₂ = 43.4, C₄₄ = 33.5.", "A polycrystal, by Hill's mean: bulk modulus 75.0 GPa, shear modulus 38.5 GPa, Young's modulus 98.7 GPa, Poisson's ratio 0.28."]}, "run_times": {"this_calculation": ["Our DFT code, PBE relaxation in a fixed cell for the elastic constants, 3 runs (10 atoms, 5×5×5 k-mesh, spin-polarised, 1 step): 4 to 6 s each on 4 vCPUs (AMD EPYC), summing to 15 s."]}}